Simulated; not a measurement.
{"formula": "Hf3Ge2", "space_group": "P4/mbm", "property": "relaxed structure and ground state", "method": {"name": "B3LYP", "program": "dft", "in_general": "The crystal is relaxed with density functional theory in a plane-wave PAW code, using B3LYP, a hybrid functional that was fitted to molecules, with a fifth of exact exchange, with spin. DFT starts from a learned potential's guess (PET-MAD or PET-OMat) where that lies near the starting structure, and from the starting structure too where the guess goes far. A few collinear magnetic orders are tried wherever a moment survives, and the relaxation keeps the starting symmetry unless such an order lowers it. All this is at 0 K, for perfectly ordered crystals, without zero-point energy, spin–orbit coupling, a Hubbard U or long-range dispersion forces. Here r²SCAN relaxes each crystal first and searches its magnetic orders. B3LYP then relaxes it again on a coarser k-mesh, and its energy is corrected to the usual mesh by the change that r²SCAN shows between the two. In HSE06, where we tested it, that leaves an error of about 2 meV per atom in an insulator, and up to 20 in a metal. Where both functionals give a crystal no moments and a gap of over 0.15 eV, and r²SCAN shows that the coarser mesh displaces its structure, that is corrected in the same way."}, "notes": ["B3LYP began from r²SCAN's result, and ran on a coarser k-mesh. Its energy is corrected to the usual mesh by the change that r²SCAN shows between the two, which in a metal leaves it uncertain by 5 to 20 meV per atom."], "values": {"volume_Å3_per_atom": 19.39, "density_g_per_cm3": 11.66, "formation_energy_eV_per_atom": -0.611, "band_gap_eV": 0.0, "magnetic_order": "none"}, "structure": {"cell": {"a": 7.185, "c": 3.755}, "sites": [["Hf", "2a", 0, 0, 0], ["Hf", "4h", 0.1686, 0.6686, 0.5], ["Ge", "4g", 0.367, 0.867, 0]], "relaxed_in": "B3LYP", "starting_structure": "a calculated one from the Materials Project", "before_relaxation": {"space_group": "P4/mbm", "cell": {"a": 7.1, "c": 3.701}, "sites": [["Hf", "2a", 0, 0, 0], ["Hf", "4h", 0.17, 0.67, 0.5], ["Ge", "4g", 0.3695, 0.8695, 0]]}}, "notes_on_the_results": {"notes": ["Relaxed Hf₃Ge₂: space group P4/mbm, 10 atoms in the primitive cell, 19.39 Å³ per atom, 11.66 g/cm³", "Neighbours: Hf1 has 4 Ge at 2.81 Å and 10 Hf (8 at 3.27 and 2 at 3.76 Å). Hf2 has 6 Ge (2 at 2.75 and 4 at 2.88 Å) and 5 Hf (4 at 3.27 and 1 at 3.43 Å). Ge has 1 Ge at 2.70 Å and 8 Hf (2 at 2.75, 2 at 2.81 and 4 at 2.88 Å).", "Formation energy: −0.611 eV per atom, from hcp Hf (space group P6_3/mmc) and Ge (space group Fd-3m).", "Magnetism: no moments. No lower state with moments came from a search in r²SCAN.", "r²SCAN had relaxed the crystal to 18.75 Å³ per atom.", "Band gap (B3LYP): none, so it is a metal."]}, "run_times": {"this_calculation": ["r²SCAN single point, 10 runs (10 atoms): from 7 s (64 k-points) to 18 s (180 k-points, spin-polarised, light settings) on 4 vCPUs (AMD EPYC), summing to 2.1 min.", "r²SCAN single point, 4 runs (spin-polarised, light settings): from 10 s (10 atoms, 180 k-points) to 20 s (20 atoms, 96 k-points) on 16 vCPUs (AMD EPYC), summing to 67 s.", "r²SCAN relaxation, 2 runs (10 atoms, 192 k-points, spin-polarised, 5 steps): 16 s each on 16 vCPUs (AMD EPYC).", "B3LYP relaxation (10 atoms, 64 k-points, 5 steps): 3.9 min on 16 vCPUs (AMD EPYC).", "Together these used 98 vCPU-minutes."]}}